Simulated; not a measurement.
{"formula": "Ba2ErInS5", "space_group": "Cmc2_1", "property": "electric field gradients and quadrupole couplings", "method": {"name": "r²SCAN+rVV10", "program": "our DFT code", "known_error": "In our tests on 74 crystals, 83 quadrupole couplings of various elements lay typically 10% from the measured ones, and within 25% four times in five, though small ones can be far off."}, "notes": ["The gradients are for atoms at rest. Vzz is the tensor's principal value of largest size. A coupling is the size of eQVzz/h, for the isotope's tabulated quadrupole moment Q (Stone, IAEA, INDC(NDS)-0833, 2021). A site's number counts its element's sites in the structure's order.", "Spin–orbit coupling is left out, which can move the gradients at and beside In. In our tests it moved some heavy elements' by next to nothing, and Bi's in Bi₂Se₃ by over half.", "Any hyperfine field from the 4f moments of Er is left out.", "The remaining notes are on the crystal's structure and ground state.", "Er is calculated as trivalent, with its 4f electrons held in the core, so their moment and levels are left out. Its PAW file is pslibrary's, regenerated with an added f projector that was set by agreement with VASP.", "The gap in r²SCAN+rVV10 is usually too narrow, but the 4f levels that are left out, above all Pr's and Tb's, can really lie inside a wide gap, and make the real one narrower still."], "caution": "Some of these results are doubtful; see the notes after them.", "structure": {"cell": {"a": 4.098, "b": 17.943, "c": 12.866}, "sites": [["Ba", "4a", 0, 0.1156, 0], ["Ba", "4a", 0, 0.1347, 0.3709], ["Er", "4a", 0, 0.2121, 0.6645], ["In", "4a", 0, 0.4508, 0.2407], ["S", "4a", 0, 0.052, 0.6312], ["S", "4a", 0, 0.2895, 0.0287], ["S", "4a", 0, 0.3145, 0.3076], ["S", "4a", 0, 0.3566, 0.6822], ["S", "4a", 0, 0.4947, 0.911]], "relaxed_in": "r²SCAN+rVV10", "starting_structure": "a calculated one from the Alexandria database"}, "values": {"sites": {"Ba1": {"Vzz_1e21_V_per_m2": -8.19, "asymmetry": 0.17, "isotope": "137Ba", "quadrupole_coupling_size_MHz": 46.8, "highest_NQR_line_MHz": 23.5}, "Ba2": {"Vzz_1e21_V_per_m2": -2.84, "asymmetry": 0.83, "isotope": "137Ba", "quadrupole_coupling_size_MHz": 16.2, "highest_NQR_line_MHz": 8.99}, "Er": {"Vzz_1e21_V_per_m2": null}, "In": {"Vzz_1e21_V_per_m2": 11.8, "asymmetry": 0.78, "Vzz_axis": "towards a neighbouring S", "isotope": "115In", "quadrupole_coupling_size_MHz": 220, "highest_NQR_line_MHz": 34.8}, "S1": {"Vzz_1e21_V_per_m2": 8.64, "asymmetry": 0.97, "isotope": "33S", "quadrupole_coupling_size_MHz": 14.5, "highest_NQR_line_MHz": 8.31}, "S2": {"Vzz_1e21_V_per_m2": 1.71, "asymmetry": 0.57, "isotope": "33S", "quadrupole_coupling_size_MHz": 2.87, "highest_NQR_line_MHz": 1.51}, "S3": {"Vzz_1e21_V_per_m2": 5.28, "asymmetry": 0.49, "isotope": "33S", "quadrupole_coupling_size_MHz": 8.85, "highest_NQR_line_MHz": 4.6}, "S4": {"Vzz_1e21_V_per_m2": 1.35, "asymmetry": 0.69, "isotope": "33S", "quadrupole_coupling_size_MHz": 2.26, "highest_NQR_line_MHz": 1.22}, "S5": {"Vzz_1e21_V_per_m2": 11.9, "asymmetry": 0.01, "isotope": "33S", "quadrupole_coupling_size_MHz": 19.9, "highest_NQR_line_MHz": 9.95}}}, "ground_state": {"method": "r²SCAN+rVV10", "program": "our DFT code", "energy_above_hull_meV_per_atom": 5, "magnetic_order_without_4f_moments": "none"}, "notes_on_the_results": {"notes": ["In 10²¹ V/m², Vzz comes out as +4.86 (asymmetry 0.82) at Er. That isn't given as a value, since the 4f electrons are frozen as a round shell, which leaves out their own gradient.", "By Löwdin's projections, In's p orbital along the axis of Vzz holds 0.49 electrons, and the two across it 0.54 each on average. These counts move charge from anions to cations, so they compare only between sites with like neighbours, and to about 0.03 electron. In our tests an imbalance of under 0.2 electron followed the gradient poorly.", "Where the asymmetry is near 1, Vzz's sign and axis say little."]}, "run_times": {"this_property": ["Our DFT code, r²SCAN+rVV10 single point with electric field gradients (18 atoms, 120 k-points): 21 s on 16 vCPUs (Intel Xeon).", "Our DFT code, r²SCAN+rVV10 single point (18 atoms, 120 k-points): 16 s on 16 vCPUs (AMD EPYC).", "Together these used 9.9 vCPU-minutes."]}}